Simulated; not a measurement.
{"formula": "LaIr3Al2", "space_group": "P6/mmm", "property": "Bader charges", "method": {"name": "r²SCAN, with Bader's analysis of the density", "program": "our DFT code", "known_error": "In our tests on over 100 crystals, our DFT code's and VASP's mean charges of an element differed by 0.01 e in the median, and by about 0.3 e at most, in perchlorates, where our DFT code's match a calculation with all the electrons."}, "notes": ["A Bader charge is not an oxidation state: in a salt it's usually smaller, and in an alloy it also counts how the atoms share the space.", "Our own script averages the atoms' charges, and gives any maximum of the density on a bond between two like atoms of a non-metal or metalloid to those atoms.", "Electrons between the atoms, as in an electride, count as an atom's unless the density has a maximum there.", "The values leave out spin–orbit coupling."], "values": {"mean_charges_e": {"La": 1.64, "Ir": -1.91, "Al": 2.05}, "mean_basin_volumes_Å3": {"La": 20.4, "Ir": 24.7, "Al": 5.4}}, "structure": {"cell": {"a": 5.637, "c": 3.823}, "sites": [["La", "1a", 0, 0, 0], ["Ir", "3g", 0.5, 0, 0.5], ["Al", "2c", "1/3", "2/3", 0]], "relaxed_in": "r²SCAN", "starting_structure": "a calculated one from the Alexandria database"}, "ground_state": {"method": "r²SCAN", "program": "our DFT code", "energy_above_hull_meV_per_atom": 40, "magnetic_order": "none"}, "run_times": {"this_property": ["Our DFT code, r²SCAN single point with Bader charges (6 atoms, 1,053 k-points): 14 s on 4 vCPUs (AMD EPYC)."]}}